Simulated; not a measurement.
{"formula": "MgCdBr4", "space_group": "R-3m", "property": "orbital make-up of the electronic states", "method": {"name": "r²SCAN+rVV10, with Löwdin's projections of the states", "program": "our DFT code", "known_error": "In our tests on 61 crystals, our DFT code and VASP agreed within 0.05 eV on a centre and 1 point on a share nine times in ten, but another choice of orbitals often changes a share by 10 to 60% of itself, and typically moves a centre by 0.1 eV, or by 0.3 for an early metal's d and 0.7 for a metal's p."}, "notes": ["Our DFT code projects the states on free atoms' orbitals, made orthogonal by Löwdin's method, and our own script averages over energy, so counts and shares are approximate.", "A shell's centre is the mean energy of the middle 80% of its filled states, over all its element's atoms, and its marks are the means around their 10% and 90% points. Its count includes its share of the bonds, so a formally empty shell has one too.", "In our tests against measurement (in arXiv:1505.05245 and arXiv:2007.11150), r²SCAN put the d states of Zn and Cd 1.6 to 3.2 eV too high.", "Energies are from the valence-band top, and states are counted down to −17 eV. A shell may have gaps between its marks, so its centre is a mean and needn't be a level. Weight in a distant band can pull a mark far out, and the centre too.", "The shares of the highest filled and the lowest empty state are means over any states that are degenerate with them. Those within 0.3 eV can differ, since a flatter band nearby can outweigh that state.", "These states are calculated without spin–orbit coupling, which would split Br 4p.", "The remaining notes are on the crystal's structure and ground state.", "The gap of a halide in r²SCAN+rVV10 is typically 25 to 35% too narrow, by our tests."], "caution": "Some of these results are doubtful; see the notes after them.", "structure": {"cell": {"a": 3.902, "c": 37.805}, "sites": [["Mg", "3a", 0, 0, 0], ["Cd", "3b", 0, 0, 0.5], ["Br", "6c", 0, 0, 0.1242], ["Br", "6c", 0, 0, 0.2944]], "relaxed_in": "r²SCAN+rVV10", "starting_structure": "a calculated one, made by putting other elements into a structure from the Materials Project or the Crystallography Open Database and relaxing it with the learned potential PET-OMat"}, "values": {"filled_shells": {"Cd 4d": {"electrons_per_atom": 10.0, "centre_eV": -7.0, "lower_mark_eV": -7.2, "upper_mark_eV": -6.8}, "Br 4p": {"electrons_per_atom": 5.6, "centre_eV": -1.53, "lower_mark_eV": -3.2, "upper_mark_eV": -0.3}}, "shares_within_0.3_eV_of_the_valence_band_top_percent": {"Br 4p": 96, "Cd 4d": 3, "the rest": 1}, "shares_within_0.3_eV_of_the_conduction_band_bottom_percent": {"Br 4p": 25, "the rest": 75}, "shares_of_the_highest_filled_state_percent": {"Br 4p": 95, "Cd 4d": 4}, "shares_of_the_lowest_empty_state_percent": {"Br 4p": 21, "the rest": 79}}, "ground_state": {"method": "r²SCAN+rVV10", "program": "our DFT code", "energy_above_hull_meV_per_atom": 5, "magnetic_order": "none"}, "notes_on_the_results": {"notes": ["The rest of the states lies in shells that aren't named, such as most elements' outer s, or in no orbital, as between the atoms. At the conduction-band bottom it is so large that the named shells are a poor description. Most metals' empty p shells aren't projected on, so their neighbours' counts and shares take in part of that weight."]}, "run_times": {"this_property": ["Our DFT code, r²SCAN+rVV10 single point with density of states (6 atoms, 8×8×8 k-mesh, 17×17×17 k-mesh for the density of states): 12 s on 16 vCPUs (AMD EPYC)."]}}